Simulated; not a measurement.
{"formula": "MnNpBr6", "space_group": "R-3", "property": "magnetic ground state among collinear orders", "method": {"name": "r²SCAN+U (U = 1.7 eV on Mn and 1 eV on Np)", "program": "dft", "known_error": "On oxides and halides with a U in our tests, it told rightly whether a magnet has a net moment or is an antiferromagnet in 158 of 184, missed measured ordered moments by 0.3 μB on average, and gave an order to 10 of 11 that really have none."}, "notes": ["The moments are spins alone, and a site's is that within a sphere whose radius is about 0.4 of its atom's shortest bond.", "The values with spin–orbit coupling rest on a further run, with no atom moved and the spins started along c. All the others leave it out. A small change in an actinide's spin doesn't show that the coupling matters little.", "The moments on neptunium are the spins alone, without the orbital moment, which opposes the spin and is usually as large or larger. The real moments on neptunium, and their order, may be quite different, or they may vanish.", "In our tests on five chlorides and bromides, the gap in r²SCAN with a U was up to 1.5 eV too narrow."], "caution": "Some of these results are doubtful; see the notes after them.", "values": {"magnetic_order": "ferromagnetic", "kind_of_order_is_decided_in_this_method": true, "net_moment_μB_per_formula_unit": 8.0, "magnetisation_T": 0.37, "site_moments_μB": {"Mn": 4.56, "Np": 3.06}, "with_spin_orbit": {"sizes_of_spin_moments_μB": {"Mn": 4.56, "Np": 2.9}, "net_spin_moment_μB_per_formula_unit": 7.88}, "without_it_on_the_same_k_points": {"sizes_of_spin_moments_μB": {"Mn": 4.56, "Np": 3.06}, "net_spin_moment_μB_per_formula_unit": 8.0}, "list_of_orders": [{"order": "parallel spins", "energy_meV_per_magnetic_atom": 0}, {"order": "spins opposed in 1/6 of the Mn–Np pairs at 5.03 Å and 1/3 of the Mn–Mn pairs at 7.41 Å", "energy_meV_per_magnetic_atom": 3.3}, {"order": "spins opposed in 1/3 of the Mn–Np pairs at 5.03 Å and 1/3 of the Mn–Mn pairs at 7.41 Å", "energy_meV_per_magnetic_atom": 7.0}, {"order": "Mn opposed to Np (spins opposed in all of the Mn–Np pairs at 5.03 Å and none of the Mn–Mn pairs at 7.41 Å)", "energy_meV_per_magnetic_atom": 21}]}, "structure": {"cell": {"a": 6.82, "c": 18.824}, "sites": [["Mn", "3a", 0, 0, 0], ["Np", "3b", 0, 0, 0.5], ["Br", "18f", 0.0049, 0.3437, 0.7483]], "relaxed_in": "r²SCAN+U (U = 1.7 eV on Mn and 1 eV on Np)", "starting_structure": "a calculated one from the Alexandria database"}, "ground_state": {"method": "r²SCAN+U", "program": "dft", "energy_above_hull_meV_per_atom": 14}, "notes_on_the_results": {"notes": ["By their coarse meshes of k-points, the list's energies can be several meV off.", "This is the lowest state found from nine collinear starts. The list's distances and energies, per Mn or Np atom, are from rougher runs with fewer k-points, on the structure relaxed from parallel spins. With the full k-points, and relaxed only where that promised a gain, the best other state of short period (spins opposed in 1/3 of the Mn–Np pairs at 5.03 Å and 2/3 of Mn–Mn at 7.41 Å) lies 7.1 meV per Mn or Np atom higher. An order that turns over less often, as with two layers up and two down, or unevenly, as with one spin in four, lies closer to parallel spins, at +3.6 meV per Mn or Np atom with the full k-points, but isn't counted as the best other state. The list leaves out further states, from +7.0 up.", "The electrons with a U may settle in several states, and this is the lowest that a search found in this cell."]}}